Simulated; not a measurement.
{"series": "CCHN*, on the clean faces of conductors", "what_changes": "the face", "about": "These values are gathered from the members' own records, and the series may have further members that aren't given here. A pair of members is compared in the methods that have both. The methods disagree on it if two put it in opposite orders, each by more than any stated margin, and it's otherwise too close to tell if one is within that margin. Signs are counted likewise. A percentage is null where the mean size is within the margin. Agreement between methods doesn't show that they're right.", "quantities": [{"quantity": "the energy of 2 CH4(g) + NH3(g) → CCHN* + 5 H2(g), in eV", "methods_and_checks": ["Plane-wave PAW DFT. rev-vdW-DF2 made the structures and vibrations, from starts that learned potentials proposed, and r²SCAN+rVV10, optB88-vdW and RPBE are single points on those structures. optB88-vdW is close kin to rev-vdW-DF2, so their agreement shows little, and RPBE has no dispersion, so it binds large fragments too weakly. A star marks what is adsorbed. Each fragment is alone in its cell on a clean face, where a film that grows is crowded and rough. Energies are electronic, with no zero-point energy unless they say so. Against 9 binding energies of H, O and small molecules on Ru, Rh and Ir, derived from measurements, the mean absolute error was 0.33 eV (29% of the mean size) in rev-vdW-DF2, 0.49 (43%) in r²SCAN+rVV10, 0.33 (29%) in optB88-vdW and 0.29 (25%) in RPBE. In rev-vdW-DF2, all of them were too strong. RPBE's error is mostly that of NH₃ and two alkanes, which it binds too weakly or not at all. In rev-vdW-DF2, 7 differences between them of over 0.2 eV (0.61 on average) were 25% off, and 100% had the right sign. So rev-vdW-DF2 missed our pass mark (0.2 eV and 25%, with differences under 50% off and 85% right in sign). Trends between faces are barely tested. No measured case had a halogen, a precursor or a large ligand, or was on Mo or a compound."], "members": [{"member": "CoSi₂(110)", "rev-vdW-DF2": 2.95, "r²SCAN+rVV10": 3.28, "optB88-vdW": 2.88, "RPBE": 3.99}, {"member": "NiAl(110)", "rev-vdW-DF2": 3.61, "r²SCAN+rVV10": 3.94, "optB88-vdW": 3.53, "RPBE": 4.73}], "agreement": {"margin": 0.05, "all methods but RPBE": {"on_each_member's_sign": {"agree": 2, "disagree": 0}, "on_each_pair's_order": {"agree": 1, "disagree": 0}}, "all methods": {"on_each_member's_sign": {"agree": 2, "disagree": 0}, "on_each_pair's_order": {"agree": 1, "disagree": 0}}, "r²SCAN+rVV10 against rev-vdW-DF2": {"on_each_member's_sign": {"agree": 2, "disagree": 0}, "on_each_pair's_order": {"agree": 1, "disagree": 0}, "mean_difference": 0.33, "mean_absolute_difference_as_percent_of_the_mean_size": 10.1, "mean_absolute_difference_in_changes_between_members_as_percent_of_their_mean_size": 0.0}, "optB88-vdW against rev-vdW-DF2": {"on_each_member's_sign": {"agree": 2, "disagree": 0}, "on_each_pair's_order": {"agree": 1, "disagree": 0}, "mean_difference": -0.075, "mean_absolute_difference_as_percent_of_the_mean_size": 2.3, "mean_absolute_difference_in_changes_between_members_as_percent_of_their_mean_size": 1.5}, "RPBE against rev-vdW-DF2": {"on_each_member's_sign": {"agree": 2, "disagree": 0}, "on_each_pair's_order": {"agree": 1, "disagree": 0}, "mean_difference": 1.08, "mean_absolute_difference_as_percent_of_the_mean_size": 32.9, "mean_absolute_difference_in_changes_between_members_as_percent_of_their_mean_size": 12.1}}}]}